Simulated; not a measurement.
{"formula": "Sc5Co2In4", "space_group": "Pbam", "property": "magnetic ground state among collinear orders", "method": {"name": "r²SCAN", "program": "dft", "known_error": "On metals of V to Ni other than oxides and halides in our tests, it told rightly whether a magnet has a net moment or is an antiferromagnet in 82 of 96, made strong magnets' net moments 14% too large on average, and gave moments to 13 of 22 that have no magnetic order. Its competing phases and elements may have used one too. Put on one zero, their energies agreed within 0.13 meV per atom in nine of ten, but about one magnetic run in fifty ended in another state."}, "notes": ["The moments are spins alone, and a site's is that within a sphere whose radius is about 0.4 of its atom's shortest bond.", "A label such as Sc1 counts that element's sites, in the structure's order.", "r²SCAN puts the magnetic metals Cr, Fe and Co too low in energy beside many of their compounds, so one that has been made can seem unstable, most of all where that element is among its competing phases.", "r²SCAN can give a metal moments that are too large, or that the real one lacks, and can choose the wrong order."], "caution": "Some of these results are doubtful; see the notes after them.", "structure": {"cell": {"a": 7.586, "b": 17.343, "c": 3.301}, "sites": [["Sc", "2a", 0, 0, 0], ["Sc", "4g", 0.1254, 0.4119, 0], ["Sc", "4g", 0.244, 0.7216, 0], ["Co", "4h", 0.0371, 0.306, 0.5], ["In", "4h", 0.0677, 0.8475, 0.5], ["In", "4h", 0.2007, 0.5691, 0.5]], "relaxed_in": "r²SCAN", "starting_structure": "a calculated one from the Materials Project"}, "values": {"magnetic_order": "antiferromagnetic", "kind_of_order_is_decided_in_this_method": true, "net_moment_μB_per_formula_unit": 0.0, "site_moments_μB": {"Sc1": [0.21, -0.21], "Sc2": [0.19, -0.19], "Co": [1.03, -1.03]}, "list_of_orders": [{"order": "the ground state's order (spins opposed in none of the Co–Co pairs at 3.31 Å, all at 4.24 Å and none at 6.77 Å)", "energy_meV_per_magnetic_atom": -10.2}, {"order": "spins opposed in none of the Co–Co pairs at 3.31 Å, half at 4.24 Å and half at 6.77 Å", "energy_meV_per_magnetic_atom": -3.1}, {"order": "spins opposed in none of the Co–Co pairs at 3.31 Å, half at 4.24 Å and all at 6.77 Å", "energy_meV_per_magnetic_atom": -2.8}, {"order": "spins opposed in none of the Co–Co pairs at 3.31 Å, all at 4.24 Å and all at 6.77 Å", "energy_meV_per_magnetic_atom": -2.5}, {"order": "parallel spins on Co", "energy_meV_per_magnetic_atom": 0}, {"order": "spins opposed in all of the Co–Co pairs at 3.31 Å, all at 4.24 Å and none at 6.77 Å (0.8 μB on Co)", "energy_meV_per_magnetic_atom": 79}]}, "ground_state": {"method": "r²SCAN", "program": "dft", "energy_above_hull_meV_per_atom": 2}, "notes_on_the_results": {"notes": ["By their coarse meshes of k-points, the list's energies can be several meV off.", "Spins are parallel out to 3.30 Å, and opposed in all of the Co–Co pairs at 4.26 Å and in all at 5.39 Å. The spins form alternating (100) layers, 3.8 Å apart.", "This is the lowest state found from 14 collinear starts. The list's distances and energies, per Co, are from rougher runs with fewer k-points, on the structure relaxed from parallel spins. With the two compared states relaxed and with the full k-points, this state lies 10.2 meV per Co below the state whose large Co spins are parallel. The list leaves out further states, from 0.0 up."]}}